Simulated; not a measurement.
{"formula": "Ca2Pt3Al5", "space_group": "Cmc2_1", "property": "plasma frequency and Fermi velocity", "method": {"name": "r²SCAN", "program": "The DFT code and BoltzTraP2 26.3.1", "known_error": "In our tests on 28 metals, its plasma frequencies missed the measured ones by 13% in the median and were mostly too high, most of all in the magnets Fe and FeSn, at 1.7 and 2.6 times the measured."}, "notes": ["BoltzTraP2 interpolated the bands from 704 irreducible k-points. The sums over the Fermi surface are at 300 K, without spin–orbit coupling. The plasma frequency is Drude's, unscreened. All electrons are taken to have one mean free path λ, which isn't calculated. Correlations that make electrons heavier are left out."], "structure": {"cell": {"a": 4.303, "b": 24.906, "c": 6.803}, "sites": [["Ca", "4a", 0, 0.0204, 0], ["Ca", "4a", 0, 0.3241, 0.054], ["Pt", "4a", 0, 0.1091, 0.751], ["Pt", "4a", 0, 0.2726, 0.5745], ["Pt", "4a", 0, 0.4482, 0.7866], ["Al", "4a", 0, 0.1005, 0.3697], ["Al", "4a", 0, 0.2066, 0.8727], ["Al", "4a", 0, 0.2125, 0.2687], ["Al", "4a", 0, 0.3731, 0.5121], ["Al", "4a", 0, 0.4447, 0.1687]], "relaxed_in": "r²SCAN", "starting_structure": "a calculated one from the Alexandria database"}, "values": {"plasma_frequency_eV": 3.47, "rms_fermi_velocity_1e5_m_per_s": 4.46, "resistivity_times_mean_free_path_1e-16_ohm_m2": 19.5, "lowest_plasma_frequency_eV": 2.27, "highest_plasma_frequency_eV": 4.71, "resistivity_times_mean_free_path_along_best_axis_1e-16_ohm_m2": 11.4, "resistivity_times_mean_free_path_along_worst_axis_1e-16_ohm_m2": 40.8}, "ground_state": {"method": "r²SCAN", "program": "dft", "energy_above_hull_meV_per_atom": 66, "magnetic_order": "none"}, "notes_on_the_results": {"notes": ["The plasma frequency is 4.71 eV along a, 2.99 along c and 2.27 along b, with a root mean square of 3.47. On their own k-mesh, these sums have 0.42 states per eV and atom at the Fermi level.", "The resistivity times λ is 11.4 × 10⁻¹⁶ Ω m² along a, 24.1 along c and 40.8 along b, with a harmonic mean of 19.5."]}, "run_times": {"this_property": ["r²SCAN single point with band energies, 7 runs (20 atoms, 120 k-points): from 21 s (bands at 108 k-points) to 87 s (bands at 704 k-points) on 16 vCPUs, summing to 6.0 min.", "BoltzTraP2, band interpolation and Boltzmann transport, 4 runs (20 atoms, 14 bands): from 4 s (62 irreducible k-points) to 9 s (704 irreducible k-points) on 4 vCPUs (AMD EPYC), summing to 25 s.", "Together these used 97 vCPU-minutes."]}}